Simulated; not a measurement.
{"formula": "MgZnO2", "space_group": "Pmc2_1", "property": "dielectric response", "method": {"name": "r²SCAN perturbation theory, at 0 K", "program": "dft", "known_error": "In our tests against measurements, in r²SCAN, electronic permittivities of main-group and closed-shell compounds were typically 4% too high (65 crystals), and static ones under 20 were 4% off (85, mostly measured at room temperature)."}, "notes": ["The indices and the reflectance, at normal incidence, hold well below the gap and above the vibrations, and the polarisability is by Clausius and Mossotti's relation. A single permittivity is a mean over directions, and the single index and the reflectance follow from the mean electronic permittivity. The principal indices are listed lowest first, and the birefringence is their spread.", "Tensors have x along a and y in the plane of a and b, and a Born tensor is that of the atom at its site's listed position, with a row for each direction of the field. An element's sites are numbered in the structure's order.", "The listed frequencies are harmonic, at Γ and transverse, with each degenerate set given once. Stability away from Γ wasn't calculated.", "The static permittivity is for a cell that keeps its shape, so it leaves out any part from a piezoelectric strain.", "The remaining notes are on the crystal's structure and ground state.", "The gap in r²SCAN is typically 20 to 30% too narrow, by our tests."], "values": {"static_permittivity": 7.04, "electronic_permittivity": 3.39, "ionic_permittivity": 3.65, "refractive_index": 1.84, "principal_refractive_indices": [1.823, 1.848, 1.852], "birefringence": 0.029, "reflectance_below_the_gap": 0.088, "electronic_polarisability_Å3_per_formula_unit": 5.0, "static_permittivity_tensor": [[6.92, 0, 0], [0, 6.52, 0], [0, 0, 7.68]], "electronic_permittivity_tensor": [[3.41, 0, 0], [0, 3.32, 0], [0, 0, 3.43]], "born_charges_e": [{"site": "Mg", "mean": 1.9, "tensor": [[1.79, 0, 0], [0, 1.97, -0.04], [0, 0.11, 1.93]]}, {"site": "Zn", "mean": 1.98, "tensor": [[2.08, 0, 0], [0, 1.84, -0.05], [0, 0.12, 2.03]]}, {"site": "O1", "mean": -1.97, "tensor": [[-2.2, 0, 0], [0, -1.89, 0.1], [0, 0.05, -1.82]]}, {"site": "O2", "mean": -1.91, "tensor": [[-1.67, 0, 0], [0, -1.93, 0.09], [0, 0.07, -2.14]]}], "infrared_active_frequencies_cm-1": [122, 158, 191, 236, 297, 345, 366, 429, 430, 451, 477, 501, 517, 535, 554, 555, 558], "permittivity_that_each_adds": [0.0, 0.0, 0.09, 0.16, 0.08, 0.03, 0.02, 1.1, 0.82, 0.47, 0.09, 0.43, 0.03, 0.04, 0.03, 0.26, 0.02], "other_optical_frequencies_cm-1": [99, 151, 417, 548], "highest_polar_longitudinal_frequency_cm-1": 671}, "structure": {"cell": {"a": 3.265, "b": 5.614, "c": 5.153}, "sites": [["Mg", "2a", 0, 0.1706, 0], ["Zn", "2b", 0.5, 0.3329, 0.5002], ["O", "2a", 0, 0.1638, 0.6163], ["O", "2b", 0.5, 0.3324, 0.1146]], "relaxed_in": "r²SCAN", "starting_structure": "an ordered model of a disordered alloy, made by putting other elements into a structure from the Materials Project or the Crystallography Open Database and relaxing it with the learned potential PET-OMat"}, "ground_state": {"method": "r²SCAN", "program": "dft", "energy_above_hull_meV_per_atom": 51, "magnetic_order": "none"}, "notes_on_the_results": {"notes": ["Of the 3.65 that the ions add to the mean permittivity, 1.10 comes from the vibration at 429 cm⁻¹ (kinetic energy 72% O and 23% Mg), 0.82 from that at 430 cm⁻¹ (85% O and 10% Zn) and 0.47 from that at 451 cm⁻¹ (68% O and 28% Mg). The lowest vibration that adds 0.1 or more is at 236 cm⁻¹ (40% Mg, 38% Zn and 22% O), and adds 0.16. The polar vibrations' mean frequency, weighted by what each adds and taken over inverse squares, is 421 cm⁻¹. That leaves out those under 236 cm⁻¹, which together add only 0.09.", "The lowest optical vibration's kinetic energy is 85% Zn and 14% O, and the highest one's 93% O."]}, "run_times": {"this_property": ["r²SCAN DFPT Γ-point phonons, permittivity and Born charges with their ground state (8 atoms, 160 k-points, further k-points of its own for the field's response): 16 s on 16 vCPUs (AMD EPYC)."]}}